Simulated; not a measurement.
{"formula": "Sr2Rh3CuAs4", "space_group": "P-4m2", "property": "orbital make-up of the electronic states", "method": {"name": "r²SCAN, with Löwdin's projections of the states", "program": "our DFT code", "known_error": "In our tests on 61 crystals, our DFT code and VASP agreed within 0.05 eV on a centre and 1 point on a share nine times in ten, but another choice of orbitals often changes a share by 10 to 60% of itself, and typically moves a centre by 0.1 eV, or by 0.3 for an early metal's d and 0.7 for a metal's p."}, "notes": ["Our DFT code projects the states on free atoms' orbitals, made orthogonal by Löwdin's method, and our own script averages over energy, so counts and shares are approximate.", "A shell's centre is the mean energy of the middle 80% of its filled states, over all its element's atoms, and its marks are the means around their 10% and 90% points. Its count includes its share of the bonds, so a formally empty shell has one too.", "Energies are from the Fermi level, and states are counted down to −12 eV, or −17 for As 4s and As 4p. A shell may have gaps between its marks, so its centre is a mean and needn't be a level. Weight in a distant band can pull a mark far out, and the centre too.", "Densities of states are of both spins, and are converged to about 5%, except beside narrow peaks and in dips. Those at the Fermi level are averaged over about 0.1 eV, so beside a steep edge they take in its tail.", "The rest of the states lies in shells that aren't named, such as most elements' outer s, or in no orbital, as between the atoms. Most metals' empty p shells aren't projected on, so their neighbours' counts and shares take in part of that weight.", "The empty d shell of Sr is projected on for the shares, and not for the counts.", "The d shell of Sr is wide enough to take in part of the neighbours' states, so its weight at the Fermi level can be too high."], "structure": {"cell": {"a": 4.385, "c": 9.814}, "sites": [["Sr", "2g", 0, 0.5, 0.2517], ["Rh", "1a", 0, 0, 0], ["Rh", "2g", 0, 0.5, 0.6145], ["Cu", "1b", 0.5, 0.5, 0], ["As", "1c", 0.5, 0.5, 0.5], ["As", "1d", 0, 0, 0.5], ["As", "2g", 0, 0.5, 0.871]], "relaxed_in": "r²SCAN", "starting_structure": "a calculated one from the Alexandria database"}, "values": {"filled_shells": {"Rh 4d": {"electrons_per_atom": 8.4, "centre_eV": -2.64, "lower_mark_eV": -5.0, "upper_mark_eV": -0.8}, "Cu 3d": {"electrons_per_atom": 9.8, "centre_eV": -3.1, "lower_mark_eV": -4.2, "upper_mark_eV": -2.1}, "As 4s": {"electrons_per_atom": 1.7, "centre_eV": -11.62, "lower_mark_eV": -12.6, "upper_mark_eV": -6.9}, "As 4p": {"electrons_per_atom": 3.8, "centre_eV": -3.8, "lower_mark_eV": -5.8, "upper_mark_eV": -0.7}}, "states_at_the_fermi_level_per_eV_per_atom": 0.54, "mean_states_per_eV_per_atom_in_ranges_from_the_fermi_level": {"−1.5 to 0 eV": 0.68, "−0.3 to 0 eV": 0.61, "0 to 0.3 eV": 0.51, "0 to 1.5 eV": 0.35}, "shares_at_the_fermi_level_percent": {"Rh 4d": 42, "As 4p": 32, "Sr 4d": 12, "As 4s": 5, "Cu 3d": 4, "the rest": 6}, "states_at_the_fermi_level_per_eV_per_atom_of_its_element": {"Sr 4d": 0.33, "Rh 4d": 0.75, "Cu 3d": 0.2, "As 4s": 0.061, "As 4p": 0.43}}, "ground_state": {"method": "r²SCAN", "program": "our DFT code", "energy_above_hull_meV_per_atom": 77, "magnetic_order": "none"}, "notes_on_the_results": {"notes": ["Within 1.5 eV of the Fermi level the density of states, per eV and atom and averaged over about 0.1 eV, is highest (0.78) at −1.20 eV. Within 1.5 eV of the Fermi level it is lowest (0.23) at +1.35 eV."]}, "run_times": {"this_property": ["Our DFT code, r²SCAN single point with density of states, 2 runs (10 atoms, 256 k-points, 1,575-point k-mesh for the density of states): 31 to 34 s each on 16 vCPUs (AMD EPYC).", "Of these, the runs added for the analysis of the shells (methods run: r²SCAN) used 9.1 vCPU-minutes.", "Of these, the runs added for the analysis of the Fermi level (methods run: r²SCAN) used 8.3 vCPU-minutes.", "A calculation may also rest on runs that weren't added for it."]}}